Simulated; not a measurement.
{"formula": "MnTi(BO3)2", "space_group": "R-3", "property": "phonon spectrum", "method": {"name": "harmonic phonons by finite displacements in r²SCAN+U", "program": "The DFT code for the forces and phonopy 4.13 for the interpolation, with our own scripts for the force constants and sums", "known_error": "In our tests of r²SCAN on magnetic insulators, mostly with a U, the highest optical frequency at Γ, without any longitudinal shift, was typically 1% from the measured one and at worst 35% (17 crystals), and the entropy, which lacks the spins' part, up to 22% too low (4)."}, "notes": ["The force constants are from frozen waves at 8 distinct wavevectors, on a superlattice that is at least 9 Å across.", "Its magnetic state has less symmetry than its space group, as has any distortion that comes with it, which can split modes, and where it makes two kinds of one named point, the softer is listed.", "The LO–TO splitting is from Born charges and ε∞ found by perturbation theory with PBEsol+U, on the crystal as relaxed in PBEsol+U, with a U of 3.9 eV on Mn, so the longitudinal modes and the highest frequency are less sure than the rest.", "The optical frequencies at Γ are without the shift of the longitudinal modes.", "On a superlattice under 10 Å across the displacements may be off by 5% or more, since it has few of the long waves on which they rest.", "The sums over the modes are given whether or not the crystal survives to each temperature, and leave out anharmonicity, thermal expansion and the spins' part.", "An instability between the calculated wavevectors could be missed, as could a weak one to a uniform strain.", "The Debye temperature is that of a Debye spectrum with the same mean frequency, and can lie far from the usual one, which rests on the sound waves.", "The dispersion's lines are in the reciprocal axes of the conventional cell, and run from Γ up to the wave that doubles the primitive cell. A point with * is interpolated, which is least sure for the lowest branches, and can make a real mode imaginary. At ζ = 0 the longitudinal modes have their shift for that direction. On a superlattice under 10 Å across, a low mode with * can be off by half or more, as one was in our test of HfVGe. The moments make some equivalent directions unlike. Each line is only one of those, and its indices don't say which.", "Wavevectors q are in the reciprocal axes of the conventional cell.", "The remaining notes are on the crystal's structure and ground state.", "In our tests on oxides of divalent Mn or Ni, the gap in r²SCAN with a U was mostly too narrow, by up to 1.8 eV.", "r²SCAN+U can choose the wrong magnetic order, or give one to a crystal that really has none."], "caution": "The crystal's structure or ground state is in some doubt; see the notes after the results.", "values": {"has_imaginary_modes": false, "highest_frequency_cm-1": 1372, "optical_frequencies_at_gamma_cm-1": [187, 187, 189, 243, 243, 266, 266, 321, 333, 334, 334, 392, 392, 421, 466, 629, 629, 634, 634, 690, 726, 947, 960, 1205, 1205, 1222, 1222], "highest_longitudinal_frequency_at_gamma_cm-1": 1372, "frequencies_at_zone_boundary_cm-1": {"q = (0, 0, 3/2)": [104, 104, 147, 147, 193, 214, 239, 239, 282, 282, 312, 330, 356, 356, 373, 373, 455, 491, 626, 626, 637, 637, 742, 769, 955, 964, 1209, 1209, 1218, 1218], "q = (0, 1/2, 1)": [121, 141, 151, 164, 220, 227, 246, 259, 274, 309, 312, 313, 338, 374, 388, 388, 432, 449, 598, 612, 636, 669, 705, 712, 953, 953, 1223, 1231, 1241, 1350], "q = (1/2, 0, 1/2)": [142, 155, 167, 172, 187, 225, 253, 270, 277, 279, 316, 320, 358, 365, 368, 376, 425, 444, 606, 607, 650, 666, 703, 710, 949, 954, 1227, 1228, 1256, 1350]}, "dispersion_cm-1": {"(ζ, 0, 0)": {"ζ = 0": [0, 0, 0, 187, 189, 195, 243, 243, 266, 269, 321, 333, 334, 392, 392, 421, 466, 494, 629, 634, 634, 666, 690, 726, 947, 960, 1205, 1222, 1222, 1372], "ζ = 3/4*": [107, 121, 161, 181, 192, 228, 230, 254, 279, 296, 311, 327, 351, 363, 377, 414, 435, 446, 610, 620, 639, 653, 722, 731, 945, 956, 1215, 1228, 1247, 1296], "ζ = 3/2": [121, 141, 151, 164, 220, 227, 246, 259, 274, 309, 312, 313, 338, 374, 388, 388, 432, 449, 598, 612, 636, 669, 705, 712, 953, 953, 1223, 1231, 1241, 1350]}, "(ζ, ζ, 0)": {"ζ = 0": [0, 0, 0, 187, 189, 195, 243, 243, 266, 269, 321, 333, 334, 392, 392, 421, 466, 494, 629, 634, 634, 666, 690, 726, 947, 960, 1205, 1222, 1222, 1372], "ζ = 1/3*": [139, 151, 163, 178, 229, 232, 254, 259, 281, 286, 306, 309, 345, 363, 370, 402, 420, 428, 606, 612, 635, 668, 706, 707, 952, 952, 1223, 1242, 1269, 1332], "ζ = 1/2": [121, 141, 151, 164, 220, 227, 246, 259, 274, 309, 312, 313, 338, 374, 388, 388, 432, 449, 598, 612, 636, 669, 705, 712, 953, 953, 1223, 1231, 1241, 1350]}, "(0, 0, ζ)": {"ζ = 0": [0, 0, 0, 187, 187, 243, 243, 254, 266, 266, 321, 333, 334, 334, 392, 392, 466, 495, 629, 629, 634, 634, 726, 771, 958, 960, 1205, 1205, 1222, 1222], "ζ = 3/4*": [63, 63, 114, 173, 173, 237, 237, 248, 278, 278, 315, 332, 341, 341, 386, 386, 460, 493, 627, 627, 637, 637, 734, 770, 956, 963, 1207, 1207, 1221, 1221], "ζ = 3/2": [104, 104, 147, 147, 193, 214, 239, 239, 282, 282, 312, 330, 356, 356, 373, 373, 455, 491, 626, 626, 637, 637, 742, 769, 955, 964, 1209, 1209, 1218, 1218]}}, "density_of_states": {"bin_width_cm-1": 100, "percent_of_modes": [1, 14, 18, 19, 8, 1, 13, 6, 0, 7, 0, 0, 10, 3]}, "mean_frequency_cm-1": 532, "mean_frequency_by_element_cm-1": {"Mn": 178, "Ti": 309, "B": 884, "O": 511}, "debye_temperature_of_the_mean_frequency_K": 1021, "widest_gap_cm-1": 241, "branch_groups": [{"branches": 18, "range_cm-1": [0, 495], "kinetic_energy_percent": {"O": 60, "Mn": 17, "Ti": 16}}, {"branches": 4, "range_cm-1": [594, 671], "kinetic_energy_percent": {"O": 89}}, {"branches": 2, "range_cm-1": [690, 771], "kinetic_energy_percent": {"B": 67, "O": 32}}, {"branches": 2, "range_cm-1": [945, 964], "kinetic_energy_percent": {"O": 99}}, {"branches": 4, "range_cm-1": [1205, 1372], "kinetic_energy_percent": {"B": 74, "O": 26}}], "zero_point_energy_meV_per_atom": 98.9, "vibrational_free_energy_meV_per_atom": {"50 K": 99, "100 K": 98, "200 K": 93, "298 K": 81, "600 K": 17, "1000 K": -120}, "vibrational_entropy_J_per_K_mol_atoms": {"50 K": 0.4, "100 K": 2.5, "200 K": 8.3, "298 K": 13.7, "600 K": 26.8, "1000 K": 38.2}, "isochoric_heat_capacity_J_per_K_mol_atoms": {"50 K": 1.3, "100 K": 5.2, "200 K": 11.7, "298 K": 15.6, "600 K": 21.2, "1000 K": 23.3}, "isochoric_specific_heat_at_298_K_J_per_g_K": 0.71, "mean_on_site_force_constant_N_per_m": {"Mn": 121, "Ti": 341, "B": 597, "O": 328}, "rms_displacement_along_one_axis_at_298_K_Å": {"Mn": 0.077, "Ti": 0.062, "B": 0.068, "O": 0.075}, "rms_displacement_along_one_axis_at_0_K_Å": {"Mn": 0.044, "Ti": 0.038, "B": 0.051, "O": 0.054}, "rms_displacement_by_axis_at_298_K_Å": {"Mn": {"c": 0.077, "perpendicular to c": 0.077}, "Ti": {"c": 0.066, "perpendicular to c": 0.06}, "B": {"c": 0.076, "perpendicular to c": 0.064}, "O": {"c": 0.086, "perpendicular to c": 0.068}}}, "structure": {"cell": {"a": 4.715, "c": 14.923}, "sites": [["Mn", "3a", 0, 0, 0], ["Ti", "3b", 0, 0, 0.5], ["B", "6c", 0, 0, 0.2437], ["O", "18f", 0.027, 0.3044, 0.2444]], "relaxed_in": "r²SCAN+U (U = 1.7 eV on Mn and 1.4 eV on Ti)", "starting_structure": "a calculated one from the Open Quantum Materials Database"}, "ground_state": {"method": "r²SCAN+U", "program": "dft", "energy_above_hull_meV_per_atom": 4, "magnetic_order": "antiferromagnetic", "kind_of_order_is_decided_in_this_method": false}, "notes_on_the_results": {"notes": ["The zone's boundary is listed only where a wave doubles the cell. The softest mode there has 54% of its kinetic energy on O, 33% on Ti and 12% on B, and moves the atoms mostly perpendicular to c.", "The forces are those of its calculated antiferromagnetic order at 0 K.", "The remaining notes are on the crystal's structure and ground state.", "The magnetic order is undecided, since the lowest states are too close to rank with confidence.", "The gap depends on the order: in r²SCAN+U and on the same k-points, another state, with a net moment of 5.0 μB per formula unit, has a gap that is 0.14 eV narrower."]}, "run_times": {"this_property": ["r²SCAN+U single point, 151 runs (spin-polarised): from 21 s (20 atoms, 192 k-points) to 1.7 min (40 atoms, 96 k-points) on 16 vCPUs (AMD EPYC), summing to 2.4 h.", "PBEsol+U single point (20 atoms, 48 k-points, spin-polarised): 17 s on 4 vCPUs (AMD EPYC).", "PBEsol+U single point (20 atoms, 216 k-points, spin-polarised): 16 s on 16 vCPUs (AMD EPYC).", "PBEsol+U relaxation (20 atoms, 48 k-points, spin-polarised, 6 steps): 13 s on 16 vCPUs (AMD EPYC).", "PBEsol+U single point with band energies, 2 runs (20 atoms, 216 k-points, spin-polarised): 23 s (bands at 75 k-points) and 32 s (bands at 194 k-points) on 16 vCPUs (AMD EPYC).", "PBEsol+U DFPT permittivity and Born charges with their ground state (20 atoms, 90 k-points, further k-points of its own for the field's response, spin-polarised): 47 s on 16 vCPUs (AMD EPYC).", "phonopy, phonon spectrum and thermal properties from given force constants (10 atoms): 7 s on 4 vCPUs (AMD EPYC).", "phonopy, phonon density of states from given force constants (10 atoms): 4 s on 4 vCPUs (AMD EPYC).", "phonopy, phonon dispersion from given force constants (10 atoms): 2 s on 4 vCPUs (AMD EPYC).", "Together these used 39 vCPU-hours."]}}